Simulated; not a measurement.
{"formula": "Ti3NiZn2", "space_group": "P4mm", "property": "magnetic ground state among collinear orders", "method": {"name": "r²SCAN", "program": "dft", "known_error": "On metals with no moment on V to Ni or in an f shell in our tests, it told rightly whether a magnet has a net moment or is an antiferromagnet in 4 of 7, gave moments to 7 of 18 that have no magnetic order, and made weak magnets' moments several times too large. Its competing phases and elements may have used any of our builds. Put on one zero, their energies agreed within 0.13 meV per atom in nine of ten, but about one magnetic run in fifty ended in another state."}, "notes": ["The moments are spins alone, and a site's is that within a sphere whose radius is about 0.4 of its atom's shortest bond.", "A label such as Ti3 counts that element's sites, in the structure's order."], "caution": "Some of these results are doubtful; see the notes after them.", "values": {"magnetic_order": "antiferromagnetic", "kind_of_order_is_decided_in_this_method": false, "net_moment_μB_per_formula_unit": 0.0, "site_moments_μB": {"Ti3": [0.32, -0.32], "Ni": [0.05, -0.05]}, "list_of_orders": [{"order": "the ground state's order (spins opposed in all of the Ti3–Ti3 pairs at 3.10 Å)", "energy_meV_per_magnetic_atom": -1.2}, {"order": "no moments", "energy_meV_per_magnetic_atom": 0}]}, "structure": {"cell": {"a": 3.096, "c": 9.17}, "sites": [["Ti", "1a", 0, 0, 0], ["Ti", "1a", 0, 0, 0.35], ["Ti", "1b", 0.5, 0.5, 0.5387], ["Ni", "1b", 0.5, 0.5, 0.8595], ["Zn", "1a", 0, 0, 0.7117], ["Zn", "1b", 0.5, 0.5, 0.1736]], "relaxed_in": "r²SCAN", "starting_structure": "a calculated one from the Open Quantum Materials Database"}, "ground_state": {"method": "r²SCAN", "program": "dft", "energy_above_hull_meV_per_atom": 44}, "notes_on_the_results": {"notes": ["By their coarse meshes of k-points, the list's energies can be several meV off.", "The magnetic order is undecided, since the lowest states are too close to rank with confidence. The values are for one of them. Spins are opposed in all of the Ti3–Ti3 pairs at 3.10 Å and in none at 4.38 Å. The spins form alternating (110) layers, 2.2 Å apart. Only some starts reach its moments, and DFT often gives such a metal moments that the real one lacks, so this one's may not be real.", "This is the lowest state found from nine collinear starts. The list's distances and energies, per magnetic atom, are from rougher runs with fewer k-points, on the structure relaxed from parallel spins. With the full k-points, and relaxed only where that promised a gain, this state lies 0.8 meV per magnetic atom below the state without moments. Relaxing this order promised next to no gain, so its structure is the one to which the parallel start relaxed. The atoms that count as magnetic here are 1/3 of the Ti."]}}